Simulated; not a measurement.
{"step": "CH4* → CH3* + H*", "covered_by": "CHC*, 4 in the cell, or 4.0 a nm²", "face": "Rh(111)", "about": "Part of a network of reactions for the thermal atomic layer deposition of Rh on itself. The slab was cut from the crystal at rev-vdW-DF2's lattice (a = 3.811 Å), and is 6.6 Å thick, with its lowest 50% of atoms held. In rev-vdW-DF2's tests of this slab with Cl, CO and an adatom, a finer k-mesh than the energies' moved an energy of adsorption by up to 0.01 eV (0.6%), a wider cell (where the site was the same) by 0.04 eV (2.1%), and more held layers by 0.06 eV (3.0%), where the percentages are of those energies' mean size. The clean slab has no moment in rev-vdW-DF2, but r²SCAN+rVV10 has a magnetic state that is 3 meV an atom lower, which isn't used.", "method": "Plane-wave PAW DFT in our DFT code. rev-vdW-DF2 made the structures and vibrations, from starts that learned potentials proposed, and r²SCAN+rVV10, optB88-vdW and RPBE are single points on those structures. optB88-vdW is close kin to rev-vdW-DF2, so their agreement shows little. RPBE has no dispersion, so it binds large fragments too weakly, to the slab and to each other. A star marks what is adsorbed. Energies are electronic, with no zero-point energy unless they say so. PET-MAD ran with D3 dispersion. The slab is Rh64, with its lowest 32 atoms held, in a cell of 1.01 nm² by 25 Å, with a dipole correction. Its k-mesh is 2×2 shifted for structures and 3×3 shifted for energies, which are extrapolated from a Gaussian smearing of 0.2 eV. Each energy had a search for lower electronic states. rev-vdW-DF2's also tested for a magnet, and the other methods have spin only where it found one. In a bond or a structure the slab's atoms are marked (s) and the layer's (l), and z is from the slab's highest atom under the layer alone. Atoms count as bonded within 1.22 times the sum of their covalent radii plus 0.1 Å, and hollows of different stacking aren't told apart. Wavenumbers are with the slab held still, so by the reduced mass the stretch of a bond to one of its atoms is too low, by up to about half where that atom is much the lighter. The layer is held still too, so the stretch of a heavy atom's bond to one of its light atoms can be several times too low. The layer's copies are spectators, and whatever the equation names is added to them. Every structure has that same count, which stay whole on the slab but are arranged anew, and its energy is taken against the layer alone, as its own search arranged it, which needn't be the lowest way. What is added can squeeze the spectators into the rest of a small cell, which can cost more than on a wide face at this coverage. Only a metal atom that is added, bare or in a complex, may bond to spectators, and not if one of its ligands is their like. Any other bond to one counts as another species, and so as another step. Whether such a layer would form, or last at a process's temperature, isn't tested here. Each reactant and product is at its lowest found, in a cell of its own with the whole layer.", "the_layer_alone_in_rev-vdW-DF2": {"copies_by_their_bonds": {"C to 2 Rh; C to 3 Rh": 2, "C to 3 Rh (×2)": 2}, "it_rebuilds_the_face": "It moves atoms of the slab by up to about 0.9 Å."}, "search": "The learned potential PET-MAD began 18 scans and 40 guesses with the bonds half made, tried tops in 112 further arrangements of the spectators, and refined the lowest. DFT tried 3 of its lowest paths, and a lower one may exist. Moves between sites, of the spectators too, are taken to be faster than the step.", "known_errors": ["Against 15 barriers of small molecules on Ru, Rh, Ir and NiAl, derived from measurements (three are those of functionals that match molecular beams, one of them RPBE), the mean absolute error was 0.41 eV (46% of the mean size) in rev-vdW-DF2, 0.50 (55%) in r²SCAN+rVV10, 0.35 (39%) in optB88-vdW and 0.16 (18%) in RPBE. On average rev-vdW-DF2 put the 7 from the gas 0.56 eV (77%) too low, the 5 splittings on the surface 0.29 eV (31%) too low and the 3 recombinations 0.28 eV (22%) too high. In rev-vdW-DF2, 29 differences between them of over 0.2 eV (0.87 on average) were 58% off, and 86% had the right sign. So rev-vdW-DF2 missed our pass mark (0.2 eV and 25%, with differences under 50% off and 85% right in sign). RPBE met it. Trends between faces are barely tested. No measured case had a halogen, a precursor or a large ligand, or was on Mo or a silicide.", "That check is of clean faces. Among spectators only two values were checked, water's binding among O on Ru and CO's barrier to burning among O on Rh (with 0.44 of a layer, against the measured 0.5), and the mean absolute error was 0.18 eV (20% of the mean size) in rev-vdW-DF2, 0.33 (37%) in r²SCAN+rVV10, 0.18 (21%) in optB88-vdW and 0.27 (30%) in RPBE. These are too few for a pass.", "A lower arrangement may exist. A fragment that is no step's reactant has seldom had such a start.", "Of 161 random states and tops on covered faces, a search twice as long from another seed found one lower by over 0.1 eV for 29 (18%), by 1.12 eV at most, and only a higher one for 25. It found one for 1 of the 2 that had none.", "In 14 random cases with no spin in the narrower cells, VASP's r²SCAN+rVV10 gave the saddles' heights over their two ends within 0.008 eV of this program's on average (1.0% of their mean size), and 0.04 eV at worst."], "outcome": "The top is a saddle that was converged on DFT's forces, with a negative curvature along its mode. DFT relaxations from its two sides gave the structures before and after it. Those could stop at 0.05 eV/Å, so either may be a shelf and no true minimum.", "top_above_the_reactants_eV": {"covered": {"rev-vdW-DF2": 0.78, "r²SCAN+rVV10": 0.72, "optB88-vdW": 0.88, "RPBE": 1.18, "range": "0.46 eV, 52% of their mean size (0.16 eV without RPBE)"}, "clean": {"rev-vdW-DF2": 0.62, "r²SCAN+rVV10": 0.58, "optB88-vdW": 0.72, "RPBE": 0.92}}, "top_above_the_free_molecule_eV": {"covered": {"rev-vdW-DF2": 0.56, "r²SCAN+rVV10": 0.45, "optB88-vdW": 0.59, "RPBE": 1.25, "range": "0.80 eV, 112% of their mean size (0.14 eV without RPBE)", "signs": "agree"}, "clean": {"rev-vdW-DF2": 0.47, "r²SCAN+rVV10": 0.37, "optB88-vdW": 0.53, "RPBE": 1.03}}, "top_above_the_products_eV": {"covered": {"rev-vdW-DF2": 0.61, "r²SCAN+rVV10": 0.64, "optB88-vdW": 0.64, "RPBE": 0.6, "range": "0.04 eV, 6% of their mean size (0.03 eV without RPBE)"}, "clean": {"rev-vdW-DF2": 0.67, "r²SCAN+rVV10": 0.79, "optB88-vdW": 0.57, "RPBE": 0.44}}, "reaction_energy_eV": {"covered": {"rev-vdW-DF2": 0.17, "r²SCAN+rVV10": 0.08, "optB88-vdW": 0.24, "RPBE": 0.58, "range": "0.50 eV, 187% of their mean size (0.16 eV without RPBE)", "signs": "agree"}, "clean": {"rev-vdW-DF2": -0.05, "r²SCAN+rVV10": -0.22, "optB88-vdW": 0.15, "RPBE": 0.47}}, "rise_of_the_top_from_the_clean_face_eV": {"rev-vdW-DF2": 0.08, "r²SCAN+rVV10": 0.08, "optB88-vdW": 0.06, "RPBE": 0.22, "range": "0.16 eV, 145% of their mean size (0.02 eV without RPBE)", "signs": "agree"}, "rates": {"about": "By transition-state theory, at kT/h over the highest in free energy of the top and the two sides, with no tunnelling, diffusion or count of equivalent paths. Where two fragments meet, a constant is per site, and is to be multiplied by both coverages. The adsorbate's atoms vibrate harmonically on a rigid slab, with imaginary modes and those under 50 cm⁻¹ raised to that, which understates the entropy of what is loosely bound. They leave out the layer's own vibrations and the entropy of its arrangements.", "°C": [200, 300, 400], "forward": {"rev-vdW-DF2_zero_point_change_to_the_top_eV": -0.12, "rev-vdW-DF2_prefactor_over_the_top_at_300_°C_per_s": "1.8e+10", "log10_rate_constant_per_s": {"rev-vdW-DF2": [3.2, 4.4, 5.2], "r²SCAN+rVV10": [3.9, 5.0, 5.7], "optB88-vdW": [2.1, 3.5, 4.5], "RPBE": [-1.0, 0.9, 2.3], "range": [4.9, 4.1, 3.4], "range_without_RPBE": [1.8, 1.5, 1.2]}}, "backward": {"rev-vdW-DF2_zero_point_change_to_the_top_eV": -0.01, "rev-vdW-DF2_prefactor_over_the_top_at_300_°C_per_s": "1.3e+13", "log10_rate_constant_per_s": {"rev-vdW-DF2": [6.7, 7.9, 8.7], "r²SCAN+rVV10": [6.4, 7.6, 8.5], "optB88-vdW": [6.4, 7.6, 8.5], "RPBE": [6.8, 7.9, 8.8], "range": [0.4, 0.3, 0.3], "range_without_RPBE": [0.3, 0.3, 0.2]}}, "from_the_gas": {"about": "Of an ideal gas that is trapped at every collision, and then either leaves or takes this step, on 15 sites a nm². It assumes a free way to where the path begins, which may be a ready hole in the layer, so the real chance may be orders of magnitude lower.", "collisions_per_site_and_s_at_10_Pa": [20000.0, 18000.0, 17000.0], "log10_chance_per_collision_if_the_way_in_is_free": {"rev-vdW-DF2": [-7.5, -6.5, -5.8], "r²SCAN+rVV10": [-6.3, -5.5, -4.9], "optB88-vdW": [-7.8, -6.7, -6.0], "RPBE": [-14.8, -12.5, -10.9], "range": [8.5, 7.0, 6.0], "range_without_RPBE": [1.5, 1.2, 1.1]}}}, "in_rev-vdW-DF2": {"apart": {"CH4*": "it lies clear of the slab", "CH3*": "C to 1 Rh", "H*": "H to 3 Rh"}, "along_the_path": {"before": {"eV_against_the_top_on_the_structures_mesh": -0.81, "parting_C1–H3_Å": 1.1, "bonded": "no bond to the slab"}, "top": {"eV_against_the_top_on_the_structures_mesh": 0.0, "parting_C1–H3_Å": 1.53, "bonded": "C to 1 Rh; H to 2 Rh"}, "after": {"eV_against_the_top_on_the_structures_mesh": -0.39, "parting_C1–H3_Å": 2.36, "bonded": "C to 1 Rh; H to 3 Rh"}}, "at_the_top": {"bonds_to_the_slab_Å": {"C1–Rh(s)": [2.22], "H3–Rh(s)": [1.68, 2.0]}, "own_bonds_Å": {"C1–H2": 1.1, "C1–H4": 1.09, "C1–H5": 1.1}, "bader_charge_e": -0.03, "bader_charges_e": {"C1": -0.16, "H2": 0.04, "H3": 0.03, "H4": 0.03, "H5": 0.02}, "work_function_eV": {"the_layer_alone": 4.68, "with_it": 4.51}, "wavenumbers_cm-1": "912i 161 170 199 353 411 780 819 1157 1365 1399 1632 2940 3018 3074", "to_the_nearest_spectators_Å": ["H3–C(l) 2.71", "C1–C(l) 3.31", "C1–C(l) 3.35"], "structure_Å": "C1 0.00 0.00 1.50; H2 0.98 -0.47 1.66; H3 -1.08 -0.38 0.48; H4 0.00 1.07 1.73; H5 -0.74 -0.50 2.14; Rh(s) 0.05 -0.05 -0.72; Rh(s) -2.66 -0.01 -0.68; C(l) -3.12 1.39 0.81; C(l) 0.10 -3.21 0.70; C(l) 2.90 1.46 0.67"}}, "notes_on_the_results": {"doubts": ["CH4*, with the layer, moves an atom of the slab by about 0.97 Å, so it doesn't simply lie on the face as that was cut.", "CH3*, with the layer, moves an atom of the slab by about 0.98 Å, so it doesn't simply lie on the face as that was cut.", "H*, with the layer, moves an atom of the slab by about 0.95 Å, so it doesn't simply lie on the face as that was cut.", "The top, with the layer, moves an atom of the slab by about 1.0 Å, so it doesn't simply lie on the face as that was cut."]}, "run_times": ["a search for a fragment's layers with the learned potential PET-MAD (97 atoms): 1,938 s on 16 vCPUs (AMD EPYC).", "anneals by molecular dynamics, and relaxations with a learned potential, and not DFT (76 atoms): 111 s on one shared H100.", "relaxations with a learned potential, and not DFT (76 atoms): 1 s on one shared H100.", "rev-vdW-DF2 relaxation of a slab in our DFT code, 5 runs (76 atoms): 57 to 145 s each on 16 vCPUs (AMD EPYC, Intel Xeon).", "rev-vdW-DF2 single point on a slab in our DFT code, with a search for lower electronic states, 5 runs (76 to 81 atoms): 42 to 658 s each on 16 vCPUs (AMD EPYC, Intel Xeon).", "a search for a fragment's poses with the learned potential PET-MAD (69 atoms): 52 s on 16 vCPUs (AMD EPYC).", "a search for a step's saddles with the learned potential PET-MAD, 2 runs (69 to 81 atoms): 253 to 645 s each on 16 vCPUs (AMD EPYC).", "a search for a fragment's poses among spectators with the learned potential PET-MAD (81 atoms): 355 s on 16 vCPUs (AMD EPYC).", "rev-vdW-DF2 search for a saddle and its ends in our DFT code, with the learned potential PET-MAD choosing the steps (81 atoms): 1,121 s on 16 vCPUs (AMD EPYC).", "r²SCAN+rVV10 single point on a slab in our DFT code, with a search for lower electronic states, 3 runs (76 to 81 atoms): 183 to 282 s each on 16 vCPUs (AMD EPYC, Intel Xeon).", "optB88-vdW single point on a slab in our DFT code, with a search for lower electronic states, 3 runs (76 to 81 atoms): 66 to 80 s each on 16 vCPUs (AMD EPYC).", "RPBE single point on a slab in our DFT code, with a search for lower electronic states, 3 runs (76 to 81 atoms): 40 to 106 s each on 16 vCPUs (AMD EPYC, Intel Xeon).", "rev-vdW-DF2 force constants of an adsorbate by finite differences in our DFT code (81 atoms): 636 s on 16 vCPUs (Intel Xeon)."]}